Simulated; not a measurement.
{"fragment": "Cl", "formula": "Cl", "covered_by": "PF3*, 7 in the cell, or 4.4 a nm²", "face": "PtSi(011)", "about": "Part of a network of reactions for the thermal atomic layer deposition of PtSi on itself. The slab was cut from the crystal at rev-vdW-DF2's lattice (a = 5.657, b = 3.626, c = 5.967 Å), and is 8.2 Å thick, with its lowest 50% of atoms held and Si outermost. In rev-vdW-DF2 it had the lowest surface energy of 37 endings of 9 low-index faces that aren't polar, each in its smallest cell, at chemical potentials midway between those of the film's equilibria with its two neighbouring solids. In rev-vdW-DF2's tests of this slab with Cl, CO and an adatom, a finer k-mesh than the energies' moved an energy of adsorption by up to 0.02 eV (1.4%), and more held layers by 0.11 eV (9.7%), where the percentages are of those energies' mean size.", "method": "Plane-wave PAW DFT in our DFT code. rev-vdW-DF2 made the structures and vibrations, from starts that learned potentials proposed, and r²SCAN+rVV10, optB88-vdW and RPBE are single points on those structures. optB88-vdW is close kin to rev-vdW-DF2, so their agreement shows little. RPBE has no dispersion, so it binds large fragments too weakly, to the slab and to each other. A star marks what is adsorbed. Energies are electronic, with no zero-point energy unless they say so. PET-MAD ran with D3 dispersion. The slab is Pt48Si48, with its lowest 48 atoms held, in a cell of 1.58 nm² by 25 Å, with a dipole correction. Its k-mesh is 2×2 shifted for structures and 2×2 shifted for energies, which are extrapolated from a Gaussian smearing of 0.2 eV. Each energy had a search for lower electronic states. rev-vdW-DF2's also tested for a magnet, and the other methods have spin only where it found one. In a bond or a structure the slab's atoms are marked (s) and the layer's (l), and z is from the slab's highest atom under the layer alone. Atoms count as bonded within 1.22 times the sum of their covalent radii plus 0.1 Å, and hollows of different stacking aren't told apart. Wavenumbers are with the slab held still, so by the reduced mass the stretch of a bond to one of its atoms is too low, by up to about half where that atom is much the lighter. The layer is held still too, so the stretch of a heavy atom's bond to one of its light atoms can be several times too low. The layer's copies are spectators, and whatever the equation names is added to them. Every structure has that same count, which stay whole on the slab but are arranged anew, and its energy is taken against the layer alone, as its own search arranged it, which needn't be the lowest way. What is added can squeeze the spectators into the rest of a small cell, which can cost more than on a wide face at this coverage. Only a metal atom that is added, bare or in a complex, may bond to spectators, and not if one of its ligands is their like. Any other bond to one counts as another species, and so as another step. Whether such a layer would form, or last at a process's temperature, isn't tested here.", "the_layer_alone_in_rev-vdW-DF2": {"copies_by_their_bonds": {"P to 1 Pt": 3, "P to 1 Si": 2, "P to 2 Si": 2}}, "known_errors": ["Against 9 binding energies of H, O and small molecules on Ru, Rh and Ir, derived from measurements, the mean absolute error was 0.33 eV (29% of the mean size) in rev-vdW-DF2, 0.49 (43%) in r²SCAN+rVV10, 0.33 (29%) in optB88-vdW and 0.29 (25%) in RPBE. In rev-vdW-DF2, all of them were too strong. RPBE's error is mostly that of NH₃ and two alkanes, which it binds too weakly or not at all. In rev-vdW-DF2, 7 differences between them of over 0.2 eV (0.61 on average) were 25% off, and 100% had the right sign. So rev-vdW-DF2 missed our pass mark (0.2 eV and 25%, with differences under 50% off and 85% right in sign). Trends between faces are barely tested. No measured case had a halogen, a precursor or a large ligand, or was on Mo or a compound.", "That check is of clean faces. Among spectators only two values were checked, water's binding among O on Ru and CO's barrier to burning among O on Rh (with 0.44 of a layer, against the measured 0.5), and the mean absolute error was 0.18 eV (20% of the mean size) in rev-vdW-DF2, 0.33 (37%) in r²SCAN+rVV10, 0.18 (21%) in optB88-vdW and 0.27 (30%) in RPBE. These are too few for a pass.", "A lower arrangement may exist. A fragment that is no step's reactant has seldom had such a start.", "Of 161 random states and tops on covered faces, a search twice as long from another seed found one lower by over 0.1 eV for 29 (18%), by 1.12 eV at most, and only a higher one for 25. It found one for 1 of the 2 that had none.", "In 14 random cases with no spin in the narrower cells, VASP's r²SCAN+rVV10 gave the saddles' heights over their two ends within 0.008 eV of this program's on average (1.0% of their mean size), and 0.04 eV at worst."], "search": "The learned potential PET-MAD relaxed 60 starts, and then 32 changes to the lowest. Some were set aside, as a spectator rose out of contact with the slab (18 starts); it bonded to a spectator (5 starts); a spectator broke up (1 start). Another learned potential relaxed the lowest again. DFT relaxed 4 of the proposed structures.", "reaction": "Cl(g) → Cl*", "its_energy_eV": {"covered": {"rev-vdW-DF2": -3.79, "r²SCAN+rVV10": -4.01, "optB88-vdW": -3.8, "RPBE": -3.2, "range": "0.81 eV, 22% of their mean size (0.22 eV without RPBE)", "signs": "agree"}, "clean": {"rev-vdW-DF2": -3.82, "r²SCAN+rVV10": -4.0, "optB88-vdW": -3.79, "RPBE": -3.49}}, "rise_from_the_clean_face_eV": {"rev-vdW-DF2": 0.02, "r²SCAN+rVV10": -0.01, "optB88-vdW": -0.02, "RPBE": 0.29, "range": "0.31 eV, of values near zero (0.04 eV without RPBE)", "signs": "too near zero to tell"}, "in_rev-vdW-DF2": {"bonded": "Cl to 1 Si", "bonded_on_the_clean_face": "Cl to 1 Si", "bonds_to_the_slab_Å": {"Cl1–Si(s)": [2.12]}, "bader_charge_e": -0.71, "work_function_eV": {"the_layer_alone": 4.98, "with_it": 5.0}, "to_the_nearest_spectators_Å": ["Cl1–P(l) 3.30", "Cl1–P(l) 3.34", "Cl1–F(l) 3.45"], "structure_Å": "Cl1 0.00 0.00 1.96; Si(s) -0.23 -0.40 -0.11; P(l) 2.89 1.59 1.88; P(l) -3.08 -1.19 1.45; F(l) 1.43 -3.13 2.12"}, "run_times": ["a search for a fragment's layers with the learned potential PET-MAD (144 atoms): 4,446 s on 16 vCPUs (AMD EPYC).", "anneals by molecular dynamics, and relaxations with a learned potential, and not DFT (124 atoms): 162 s on one shared H100.", "relaxations with a learned potential, and not DFT, 2 runs (124 to 125 atoms): 2 s each on one shared H100.", "rev-vdW-DF2 relaxation of a slab in our DFT code, 9 runs (124 to 125 atoms): 145 to 416 s each on 16 vCPUs (AMD EPYC, Intel Xeon).", "rev-vdW-DF2 single point on a slab in our DFT code, with a search for lower electronic states, 3 runs (124 to 125 atoms): 105 to 471 s each on 16 vCPUs (AMD EPYC, Intel Xeon).", "a search for a fragment's poses with the learned potential PET-MAD (97 atoms): 57 s on 16 vCPUs (AMD EPYC).", "a search for a fragment's poses among spectators with the learned potential PET-MAD (125 atoms): 736 s on 16 vCPUs (AMD EPYC).", "r²SCAN+rVV10 single point on a slab in our DFT code, with a search for lower electronic states, 2 runs (124 to 125 atoms): 312 to 455 s each on 16 vCPUs (AMD EPYC, Intel Xeon).", "optB88-vdW single point on a slab in our DFT code, with a search for lower electronic states, 2 runs (124 to 125 atoms): 62 to 80 s each on 16 vCPUs (AMD EPYC).", "RPBE single point on a slab in our DFT code, with a search for lower electronic states, 2 runs (124 to 125 atoms): 51 to 60 s each on 16 vCPUs (AMD EPYC, Intel Xeon).", "rev-vdW-DF2 force constants of an adsorbate by finite differences in our DFT code (125 atoms): 167 s on 16 vCPUs (AMD EPYC)."]}